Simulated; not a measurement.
{"formula": "TiNbAlC", "space_group": "P6_3mc", "property": "Bader charges", "method": {"name": "r²SCAN, with Bader's analysis of the density", "program": "our DFT code", "known_error": "In our tests on over 100 crystals, our DFT code's and VASP's mean charges of an element differed by 0.01 e in the median, and by about 0.3 e at most, in perchlorates, where our DFT code's match a calculation with all the electrons."}, "notes": ["A Bader charge is not an oxidation state: in a salt it's usually smaller, and in an alloy it also counts how the atoms share the space.", "Our own script averages the atoms' charges, and gives any maximum of the density on a bond between two like atoms of a non-metal or metalloid to those atoms.", "Electrons between the atoms, as in an electride, count as an atom's unless the density has a maximum there."], "values": {"mean_charges_e": {"Ti": 1.45, "Nb": 1.05, "Al": -0.56, "C": -1.94}, "mean_basin_volumes_Å3": {"Ti": 10.0, "Nb": 14.6, "Al": 20.2, "C": 11.9}}, "structure": {"cell": {"a": 3.069, "c": 13.891}, "sites": [["Ti", "2b", "1/3", "2/3", 0], ["Nb", "2b", "1/3", "2/3", 0.3259], ["Al", "2b", "1/3", "2/3", 0.6628], ["C", "2a", 0, 0, 0.4185]], "relaxed_in": "r²SCAN", "starting_structure": "a calculated one from the Open Quantum Materials Database"}, "ground_state": {"method": "r²SCAN", "program": "our DFT code", "energy_above_hull_meV_per_atom": 0, "magnetic_order": "none"}, "run_times": {"this_property": ["Our DFT code, r²SCAN single point with Bader charges (8 atoms, 1,024 k-points): 25 s on 4 vCPUs (AMD EPYC)."]}}